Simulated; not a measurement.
{"formula": "CaTaO2N", "space_group": "Pmc2_1", "property": "an insulator's gap by GW with its levels iterated, and r²SCAN's screening held", "method": {"name": "evGW₀, starting from the crystal as relaxed in r²SCAN", "program": "VASP 6.6.1; our DFT code", "as_run": ["evGW₀, by VASP on top of our DFT code's G₀W₀, on the structure that r²SCAN relaxed in our DFT code, without spin–orbit coupling or phonons. The levels in G are iterated, while the orbitals and the screening stay r²SCAN's."], "by_quantity": ["band gap, least direct gap: evGW₀"], "in_general": "The quasiparticle levels are put back into the Green's function until they reproduce themselves, while the orbitals and the screening stay r²SCAN's. That suits s and p semiconductors, and fails where r²SCAN's bands are poor. Spin–orbit coupling and phonons are left out. On nine simple solids it missed measured gaps, with phonons' effect removed, by 0.1 eV on average and 0.4 at worst. Our DFT code calculates the first step and VASP the further cycles. Our own scripts extrapolate the first step in plane waves and k-points, add the cycles' change, and interpolate onto denser bands.", "caveats": ["The real crystal has O and N mixed. This is an ordered model of it."]}, "notes": ["evGW₀, by VASP on top of our DFT code's G₀W₀, on the structure that r²SCAN relaxed in our DFT code, without spin–orbit coupling or phonons. The levels in G are iterated, while the orbitals and the screening stay r²SCAN's."], "structure": {"cell": {"a": 7.788, "b": 5.559, "c": 5.667}, "sites": [["Ca", "2a", 0, 0.2352, 0], ["Ca", "2b", 0.5, 0.2565, 0.0825], ["Ta", "4c", 0.2543, 0.2645, 0.5469], ["O", "2a", 0, 0.329, 0.5475], ["O", "2b", 0.5, 0.1531, 0.5026], ["O", "4c", 0.2034, 0.0378, 0.2348], ["N", "4c", 0.2953, 0.4643, 0.8154]], "relaxed_in": "r²SCAN", "starting_structure": "a calculated one from the Materials Project"}, "values": {"band_gap_by_evGW₀_in_eV": 3.06, "least_direct_gap_by_evGW₀_in_eV": 3.12}, "notes_on_the_results": {"notes": ["Band gap by evGW₀: 3.06 eV, indirect, from the zone-boundary point k = (0.5, 0, 0) to Γ. The least direct gap is 3.12 eV, at Γ. Other k-points, in another valley or along a flat band, lie so near an edge in energy that whether the gap is direct is too close to tell. Taken at face value, the valence band is 0.01 eV lower at a point near k = (0.33, 0.22, 0) than at the zone-boundary point k = (0.5, 0, 0). Here k is in the reciprocal axes of the conventional cell.", "Between the two edge states r²SCAN gives a gap of 2.01 eV, one step of GW from it gives 2.92 and evGW₀ gives 3.06.", "One step keeps only the share Z of the correction, 0.76 at the top and 0.80 at the bottom, and iterating the levels restores part of the rest.", "Convergence: the first step is our DFT code's, extrapolated in its k-mesh and basis, with a remainder that is fitted to higher cutoffs in small cells. What the cycles add to it is VASP's, on 8 k-points with the screening cut off at 100 eV. The numerical error is about ±0.08 eV, its largest part from the first step's extrapolations.", "Spin–orbit coupling narrows r²SCAN's gap by 0.05 eV, which isn't included."], "on_the_method": {"caveats": ["The numerical error is about ±0.08 eV, its largest part from the first step's extrapolations."], "uncertainty_of_the_calculation": {"band gap": "0.08 eV"}}}, "run_times": {"this_calculation": ["Our DFT code, G₀W₀@r²SCAN quasiparticle energies with their ground state, 4 runs (20 atoms): from 12 s (2 k-points, 637 bands, 100 eV screening cutoff) to 37 s (8 k-points, 637 bands, 100 eV screening cutoff) on 4 vCPUs (AMD EPYC), summing to 1.8 min.", "Our DFT code, G₀W₀@r²SCAN quasiparticle energies with their ground state, 2 runs (20 atoms): 59 s (32 k-points, 637 bands, 100 eV screening cutoff) and 62 s (2 k-points, 2,444 bands, 260 eV screening cutoff) on 16 vCPUs.", "Our DFT code, r²SCAN single point with band energies, 2 runs (20 atoms, 36 k-points): 10 s (bands at 2 k-points) and 11 s (bands at 5 k-points) on 4 vCPUs (AMD EPYC).", "Our DFT code, r²SCAN+SOC single point with band energies (20 atoms, 36 k-points, with a search for the band edges over many further k-points): 21 s on 16 vCPUs (AMD EPYC)."]}}